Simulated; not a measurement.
{"material": "amorphous Zn₅₂In₄₈ oxide", "family": "amorphous oxide semiconductors", "design": {"base": "In", "second": "Zn", "second_percent": 52, "third": null, "third_percent": 0, "fourth": null, "fourth_percent": 0}, "nominal_atomic_percent": {"In": 21.43, "O": 55.36, "Zn": 23.21}, "method": "One cell of this glass, which learned potentials quenched from the melt and DFT then relaxed. One cell's values scatter about the glass's. Springs kept the hot anions from pairing. So fast a quench leaves more disorder than a real glass has, and the composition may really crystallise or unmix. VASP then calculated the cells in r²SCAN+rVV10 at one k-point, without spin. A cell counts as relaxed if no force is over 0.15 eV/Å. A learned potential proposes how the ions follow a strain or a field, and directions in which it slides are pinned. That can leave one cell's modulus a fifth too high. The moduli are Voigt's averages, an upper bound. Neighbours are counted within 1.32 times the cation's usual distance to its three nearest anions, and their means are over the cations. The mean bond length averages each kind of bond's median. The formation energy is from the elements' crystals and molecules, whose runs had their own cutoff and k-meshes, with no correction. The electrons' responses are plain r²SCAN's. ε∞ is from our DFT code, by perturbation theory on a 3×3×3 mesh, with the cells as VASP had relaxed them. The ions' part of κ is VASP's, with Born charges from a finite field at one k-point. The spectrum is VASP's, of independent electrons on a 3×3×3 mesh, with the empty bands raised by HSE06's shift. Tauc's line is fitted where α is 30,000 to 200,000 per cm, and no gap is given where it ends well below the cells' lowest transitions. The index is at 633 nm, from our DFT code's ε∞, with that spectrum's dispersion.", "check_against_measurements": {"summary": "Against measurements on dense films and bulk glasses of oxides and oxynitrides, this method's mean error, and its root-mean-square error in a change, were: density 1% low and 5% (45 cases); Young's modulus 18% low and 21% (29 cases); index 1% high and 3% (34 cases); dielectric constant κ 3% low and 37% (76 cases); Tauc gap 13% low and 23% (31 cases, and 1 with no value). Over amorphous materials of all sorts, they were 1% high and 2% for 50 bond lengths, and 1% high and 13% for 53 coordination numbers. No formation energy or thermal conductivity was compared. Those cases had ε∞ from VASP's finite field at one k-point, so the index and κ with our DFT code's ε∞ haven't been compared with measurements.", "properties": {"density": {"bar": "met", "least_change_taken_as_resolved": "12%"}, "Young's modulus": {"bar": "missed, with an error in a change of 21% (23% among films), against a bar of 11% and 64% for predicting no change", "least_change_taken_as_resolved": "26%"}, "refractive index": {"bar": "missed, with an error in a change of 4.1% among films, against a bar of 3.5% and 19% for predicting no change", "least_change_taken_as_resolved": "7%"}, "dielectric constant κ": {"bar": "missed, with an error in a change of 37% (45% among films), against a bar of 15% and 90% for predicting no change", "least_change_taken_as_resolved": "57%"}, "mean bond length": {"bar": "missed, with an error in a change of 2.7% among films, against a bar of 2% and 22% for predicting no change", "least_change_taken_as_resolved": "4%"}, "mean coordination number": {"bar": "missed, with an error in a change of 13% (15% among films), against a bar of 10% and 69% for predicting no change", "least_change_taken_as_resolved": "17%"}}}, "atoms_in_the_cell": {"In": 22, "O": 56, "Zn": 23}, "density_g_per_cm3": 6.379, "youngs_modulus_gpa": 111.192, "mean_coordination": 4.844, "mean_bond_length_angstrom": 2.069, "formation_energy_ev_per_atom": -1.658, "static_dielectric_constant": 15.534, "refractive_index": 2.269, "bulk_modulus_gpa": 118.444, "shear_modulus_gpa": 41.38, "electronic_dielectric_constant": 4.624, "hse06_gap_between_levels_at_gamma_ev": 2.051, "failures": [], "structure_from_the_learned_potential": {"cubic_cell_side_angstrom": 10.9, "positions_angstrom": {"In": [[10.361, 8.265, 8.08], [2.226, 9.016, 5.749], [1.293, 3.995, 5.622], [0.468, 4.299, 2.389], [3.268, 5.721, 0.921], [1.07, 0.748, 7.15], [4.601, 0.89, 9.069], [6.244, 2.394, 4.095], [6.021, 10.225, 5.794], [5.567, 8.711, 0.543], [4.671, 4.688, 9.301], [1.719, 3.36, 8.94], [0.821, 9.246, 2.177], [4.599, 4.993, 6.176], [8.924, 9.006, 10.878], [1.406, 1.117, 3.59], [7.434, 6.712, 8.431], [2.686, 8.575, 9.667], [7.058, 2.725, 7.725], [9.385, 1.837, 4.827], [9.729, 2.468, 10.604], [9.723, 4.16, 7.779]], "O": [[3.875, 7.491, 0.091], [3.248, 3.492, 5.109], [6.644, 7.327, 2.168], [8.864, 6.479, 4.326], [7.935, 1.298, 3.498], [1.166, 5.841, 1.149], [1.056, 1.843, 10.267], [7.413, 9.91, 1.105], [10.711, 10.629, 3.475], [0.15, 8.478, 5.961], [5.319, 6.13, 7.957], [3.09, 8.916, 7.674], [2.979, 4.08, 10.511], [7.628, 2.396, 0.629], [1.456, 9.406, 0.197], [3.896, 5.536, 2.94], [7.797, 4.665, 8.408], [1.225, 7.175, 8.981], [3.052, 4.563, 7.799], [0.296, 10.29, 8.483], [9.85, 0.388, 6.239], [6.178, 6.101, 5.208], [5.57, 2.807, 9.203], [5.18, 9.786, 2.323], [8.95, 2.142, 8.613], [4.198, 1.412, 0.156], [8.59, 3.416, 5.996], [0.578, 2.777, 7.231], [9.57, 7.299, 9.779], [4.358, 9.0, 5.226], [3.033, 1.539, 7.841], [6.398, 8.509, 7.082], [5.037, 0.851, 4.817], [8.775, 5.497, 1.124], [6.284, 0.544, 7.609], [2.065, 2.859, 2.328], [8.879, 7.113, 6.987], [10.005, 2.967, 1.738], [2.078, 8.314, 3.629], [10.745, 4.26, 9.643], [0.862, 5.46, 4.102], [3.083, 6.58, 5.92], [5.0, 2.438, 2.41], [9.688, 0.296, 0.231], [0.265, 2.705, 4.322], [4.959, 9.809, 9.7], [7.006, 4.233, 3.353], [5.71, 3.182, 6.13], [8.542, 9.609, 8.823], [2.112, 0.27, 5.449], [7.746, 9.377, 4.691], [9.886, 8.358, 1.768], [5.452, 4.916, 0.365], [0.26, 5.419, 6.785], [6.934, 7.633, 10.234], [2.6, 10.803, 2.472]], "Zn": [[8.953, 6.855, 2.458], [5.852, 5.953, 3.259], [2.541, 2.291, 0.559], [9.775, 9.751, 4.956], [10.449, 6.627, 5.396], [3.654, 3.575, 3.183], [0.552, 10.887, 10.374], [7.038, 6.05, 0.534], [8.248, 0.748, 1.571], [7.558, 7.585, 5.568], [7.845, 4.92, 5.009], [4.572, 7.809, 6.966], [9.238, 0.316, 8.148], [3.918, 1.809, 6.089], [2.521, 6.476, 3.998], [3.728, 9.4, 3.441], [6.63, 9.661, 8.671], [4.39, 0.62, 1.923], [1.975, 6.225, 7.538], [5.736, 2.842, 0.484], [7.075, 9.199, 2.893], [8.215, 3.791, 1.898], [10.878, 6.097, 10.504]]}}, "structure_relaxed_by_dft": {"cubic_cell_side_angstrom": 10.864, "positions_angstrom": {"In": [[10.369, 8.208, 8.062], [2.245, 9.012, 5.728], [1.322, 3.994, 5.663], [0.443, 4.256, 2.478], [3.156, 5.734, 0.913], [1.059, 0.746, 7.137], [4.566, 0.88, 9.024], [6.223, 2.384, 4.091], [5.999, 10.18, 5.757], [5.562, 8.653, 0.536], [4.65, 4.681, 9.285], [1.685, 3.372, 8.937], [0.806, 9.249, 2.166], [4.593, 4.968, 6.155], [8.919, 8.999, 10.831], [1.438, 1.144, 3.585], [7.384, 6.715, 8.357], [2.741, 8.609, 9.599], [7.027, 2.699, 7.694], [9.377, 1.799, 4.762], [9.701, 2.428, 10.583], [9.674, 4.136, 7.753]], "O": [[3.859, 7.457, 0.084], [3.254, 3.479, 5.082], [6.701, 7.291, 2.162], [8.85, 6.424, 4.311], [7.883, 1.267, 3.481], [1.082, 5.784, 1.203], [1.045, 1.842, 10.252], [7.381, 9.882, 1.065], [10.67, 10.654, 3.475], [0.181, 8.459, 5.931], [5.273, 6.118, 7.93], [3.169, 9.049, 7.616], [2.957, 4.081, 10.486], [7.615, 2.387, 0.598], [1.503, 9.375, 0.207], [3.882, 5.553, 2.903], [7.745, 4.663, 8.355], [1.298, 7.271, 8.864], [3.021, 4.528, 7.75], [0.288, 10.246, 8.459], [9.832, 0.389, 6.215], [6.163, 6.067, 5.185], [5.531, 2.798, 9.153], [5.175, 9.732, 2.301], [8.896, 2.125, 8.593], [4.184, 1.388, 0.145], [8.561, 3.362, 5.959], [0.554, 2.768, 7.234], [9.556, 7.283, 9.765], [4.368, 8.949, 5.162], [2.993, 1.552, 7.832], [6.39, 8.473, 7.054], [5.016, 0.836, 4.784], [8.81, 5.476, 1.089], [6.246, 0.534, 7.569], [2.067, 2.864, 2.334], [8.874, 7.098, 6.957], [9.96, 2.921, 1.781], [2.044, 8.304, 3.618], [10.646, 4.217, 9.651], [0.872, 5.452, 4.148], [3.091, 6.57, 5.905], [4.999, 2.429, 2.394], [9.681, 0.273, 0.253], [0.287, 2.726, 4.338], [4.924, 9.765, 9.681], [6.985, 4.22, 3.325], [5.701, 3.167, 6.099], [8.507, 9.566, 8.789], [2.133, 0.311, 5.434], [7.741, 9.351, 4.669], [9.846, 8.343, 1.774], [5.451, 4.883, 0.372], [0.25, 5.404, 6.81], [6.907, 7.578, 10.186], [2.591, 10.777, 2.446]], "Zn": [[8.856, 6.87, 2.461], [5.832, 5.936, 3.229], [2.541, 2.268, 0.579], [9.767, 9.701, 4.947], [10.441, 6.602, 5.379], [3.67, 3.591, 3.156], [0.589, 10.843, 10.335], [7.033, 5.995, 0.498], [8.213, 0.746, 1.571], [7.553, 7.554, 5.526], [7.823, 4.879, 4.999], [4.557, 7.789, 6.918], [9.195, 0.306, 8.102], [3.869, 1.77, 6.052], [2.519, 6.474, 3.991], [3.706, 9.341, 3.386], [6.6, 9.636, 8.646], [4.4, 0.612, 1.918], [1.986, 6.211, 7.514], [5.718, 2.823, 0.466], [7.077, 9.21, 2.875], [8.185, 3.769, 1.889], [10.516, 5.933, 10.706]]}}, "run_times": ["r²SCAN response to a field in our DFT code, 4 runs (101 to 103 atoms): 33 to 46 s each on one H100."]}